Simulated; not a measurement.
{"formula": "PbTh2N2", "space_group": "I4/mmm", "property": "optical response and colour of a metal", "method": {"name": "r²SCAN", "program": "dft", "known_error": "In our tests on 21 metals, its reflectance near 633 nm missed the measured one by 4 percentage points in the median, but by 19 to 28 in copper, TiN and AuAl₂, and in an earlier test by 38 in VN."}, "notes": ["The spectrum is that of independent particles, without local fields or spin–orbit coupling. The free electrons' damping isn't calculated, but taken as 0.1 eV. The transitions between bands are smeared by 0.1 eV, and their lifetimes, which would smooth peaks and dips, are left out.", "A reflectance is a flat surface's at normal incidence, and the colour is that of its mirror reflection in daylight. They and ε are means over polarisations. The film is free-standing and has that mean ε, and the sunlight is AM1.5G. The sphere is far smaller than the wavelength, and a value for a range is a mean over photon energy. The dip is the lowest clear local minimum from 390 to 750 nm, and its place is only rough.", "These are the figures of the magnetic order that is given, and can change much with that order. The plasma energy and colour can be far off if the moments are false.", "The lowest plasmon is taken as the first energy at which ε₁ rises through zero with an ε₂ under 2, or under 5 if that zero is sharp. The strongest peak of energy loss can lie far higher."], "caution": "The crystal's structure or ground state is in some doubt; see the notes after the results.", "structure": {"cell": {"a": 4.036, "c": 14.776}, "sites": [["Pb", "2a", 0, 0, 0], ["Th", "4e", 0, 0, 0.3285], ["N", "4d", 0, 0.5, 0.25]], "relaxed_in": "r²SCAN", "starting_structure": "a calculated one from the Alexandria database"}, "values": {"unscreened_plasma_energy_of_free_electrons_eV": 2.61, "least_unscreened_plasma_energy_over_polarisations_eV": 1.2, "polarisation_of_plasmon_and_onset": "across c", "lowest_plasmon_eV": 1.8, "interband_onset_eV": null, "width_of_clear_window_above_plasmon_eV": 0.0, "reflectance_percent": {"450 nm": 40, "550 nm": 25, "633 nm": 16, "650 nm": 17}, "permittivity_at_633_nm": {"ε1": 6.2, "ε2": 1.2}, "dip_in_reflectance": {"wavelength_nm": 640, "reflectance_percent": 16}, "interband_ε2": {"0.5 eV": 82, "0.75 eV": 19, "1 eV": 5.8, "1.25 eV": 2.6, "1.5 eV": 2.0, "2 eV": 1.1, "3 eV": 13, "5 eV": 7.4}, "colour_CIELAB": {"L*": 57, "a*": -4, "b*": -21, "C*": 21}, "sunlight_absorbed_by_an_opaque_piece_percent": 55, "daylight_through_a_10_nm_film_percent": 66, "width_of_hyperbolic_range_eV": 1.03, "absorption_of_a_small_sphere_in_water_um2_per_um3": {"400 to 700 nm": 7.9, "700 to 1350 nm": 17}, "mean_interband_ε2_from_800_to_2500_nm": 15}, "ground_state": {"method": "r²SCAN", "program": "dft", "energy_above_hull_meV_per_atom": 0, "magnetic_order": "antiferromagnetic", "kind_of_order_is_decided_in_this_method": false}, "notes_on_the_results": {"notes": ["The free electrons' plasma energy is 2.61 eV (3.1 across c and 1.2 along c). The plasmon is given for light polarised across c, where the crystal conducts best. That polarisation's ε₁ first rises through zero at 0.28 eV, but with an ε₂ of 103 that is too damped to count as a plasmon. The lowest zero that is sharp, or has little loss, is the plasmon at 1.80 eV. By axis, the lowest plasmons are: 1.80 eV (a zero at 0.28 eV is too damped) across c and none under 8 eV (a zero at 0.33 eV is too damped) along c.", "Up to 8 eV, the mean ε₂ of the transitions between bands has local peaks of 99 at 0.4 eV, 14 at 2.9 eV and 7.5 at 5.6 eV. For light polarised across c, the ε₂ of the transitions between bands is already over 1 at 0.3 eV, the lowest energy that is looked at, so no onset is given. It is over 1 at the plasmon, so no clear window, in which it would stay under 1, opens there.", "At 633 nm, by axis, ε is 1.8 + 1.4i across c and 15 + 0.86i along c. Depending on the polarisation, it reflects 7% across c and 35% along c, a contrast of 28 points.", "Between 0.5 and 5 eV, a small sphere of it in water absorbs with its most prominent peak at 1.59 eV, where its cross-section for each volume is 47 μm² per μm³ and ε is −3.1 + 2.3i for the polarisation that absorbs most. The sphere's plasmon needs ε₁ near −3.5 and a small ε₂.", "From 0.61 eV to 1.64 eV the crystal is hyperbolic: ε₁ is negative for one polarisation and positive for another, and in both larger in size than ε₂. The loss matters least at 1.16 eV, where ε is −15 + 5.0i across c and 10 + 1.1i along c. Its lower end is set by the negative ε₁, and just beyond it ε is −71 + 71i across c. Its upper end is set by the negative ε₁, and just beyond it ε is −2.2 + 2.2i across c.", "The remaining notes are on the crystal's structure and ground state.", "The magnetic order is undecided, since the lowest states are too close to rank with confidence. Only some starts reach its moments, and DFT often gives such a metal moments that the real one lacks, so this one's may not be real.", "Spin–orbit coupling takes the ground state's density of states at the Fermi level from 0.32 to 0.26 per eV per atom.", "The moments vanish in a run with spin–orbit coupling, so the magnetic order that is given may exist only without it."]}, "run_times": {"this_property": ["r²SCAN single point with independent-particle optics (10 atoms, 400 k-points, 100-point k-mesh for the optics, 165 bands, k·p interpolation between the k-points, spin-polarised): 1.8 min on 16 vCPUs (Intel Xeon)."]}}